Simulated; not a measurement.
{"material": "amorphous Al₄₅Sr₂₇Si₂₃Ba₅ oxynitride with 32% N", "nominal_atomic_percent": {"Al": 19.96, "Ba": 2.22, "N": 17.8, "O": 37.84, "Si": 10.2, "Sr": 11.98}, "how_its_cells_were_made": "The learned potential PET-MAD-S 1.6 cooled 6 melts of about 100 atoms (starting temperature 3800 to 4400 K) at 83 to 96 K/ps, with its pressure corrected to DFT's, to 45% of their starting temperature, and then to 300 K in a few ps. VASP, in r²SCAN+rVV10 without spin, then relaxed each glass's atoms and volume at 0 K. Springs kept the hot anions from pairing. So fast a quench leaves more disorder than a real glass has, and the composition may really crystallise or unmix.", "cell": "Number 2 of 6. One cell's values scatter about the glass's.", "atoms_in_the_cell": {"Al": 20, "Ba": 2, "N": 18, "O": 39, "Si": 11, "Sr": 12}, "structure": {"method": "A learned potential's quench, last relaxed in r²SCAN+rVV10 by our DFT code.", "cubic_cell_side_angstrom": 11.203, "positions_angstrom": {"Al": [[2.0, 6.94, 2.2], [5.72, 6.88, 5.39], [7.19, 2.48, 0.36], [6.72, 4.57, 10.13], [4.21, 2.31, 0.11], [4.81, 8.83, 9.15], [3.38, 8.24, 4.54], [5.28, 7.58, 2.4], [2.58, 4.23, 1.86], [7.32, 8.34, 10.89], [3.84, 4.76, 5.03], [4.21, 10.55, 6.59], [1.13, 6.69, 9.18], [9.22, 6.48, 9.55], [1.27, 9.41, 2.7], [3.03, 7.91, 0.1], [3.17, 7.29, 6.93], [5.98, 6.43, 8.44], [9.07, 2.54, 2.36], [7.55, 8.12, 4.14]], "Ba": [[9.01, 10.2, 1.87], [3.39, 1.65, 4.31]], "N": [[2.53, 6.42, 10.35], [1.27, 0.02, 2.37], [1.71, 6.26, 7.4], [5.27, 11.19, 5.2], [6.35, 8.6, 5.49], [4.5, 9.06, 3.36], [1.13, 5.42, 2.2], [10.95, 3.97, 4.19], [11.16, 9.91, 3.99], [6.46, 6.61, 3.57], [9.34, 7.76, 4.04], [3.86, 6.6, 5.3], [5.12, 5.11, 9.48], [9.83, 2.29, 6.18], [9.97, 1.35, 3.45], [3.54, 4.02, 0.33], [3.87, 9.31, 10.59], [1.35, 2.82, 1.98]], "O": [[10.06, 3.88, 1.63], [1.83, 7.94, 3.7], [0.77, 1.13, 11.09], [8.58, 1.62, 0.92], [8.96, 10.13, 5.54], [9.42, 2.89, 8.75], [3.45, 4.26, 3.37], [6.43, 6.09, 6.77], [10.92, 8.46, 6.26], [7.21, 4.28, 0.61], [3.71, 6.98, 1.66], [4.28, 1.71, 9.73], [0.69, 8.36, 8.81], [9.32, 7.6, 8.18], [10.13, 10.1, 8.15], [6.33, 8.05, 1.09], [7.08, 2.82, 7.18], [5.7, 1.97, 1.05], [7.09, 2.79, 9.8], [2.76, 3.98, 6.24], [5.05, 10.15, 8.05], [8.75, 7.3, 11.05], [2.59, 4.14, 8.93], [0.33, 1.46, 8.33], [0.81, 1.33, 4.79], [7.75, 10.03, 10.96], [7.84, 3.15, 3.42], [7.05, 9.85, 3.34], [5.3, 3.81, 5.16], [7.98, 0.69, 8.38], [10.85, 5.83, 9.7], [6.45, 8.01, 9.36], [1.55, 8.4, 1.24], [7.74, 5.59, 9.16], [0.37, 3.94, 7.52], [3.02, 0.58, 6.92], [3.09, 9.02, 6.15], [4.41, 7.43, 8.11], [3.21, 1.12, 1.0]], "Si": [[5.72, 9.78, 4.4], [0.23, 4.02, 2.57], [1.89, 4.59, 7.49], [7.88, 2.26, 8.43], [10.63, 2.59, 7.61], [0.14, 0.35, 3.59], [3.53, 5.04, 10.14], [10.65, 2.43, 4.74], [9.99, 9.06, 4.94], [1.6, 1.28, 1.26], [10.56, 8.59, 7.91]], "Sr": [[5.78, 4.14, 2.66], [0.43, 3.63, 10.51], [7.72, 4.43, 5.61], [7.74, 1.03, 5.24], [5.3, 10.54, 1.01], [9.8, 0.34, 9.95], [7.54, 9.62, 7.61], [2.64, 0.14, 9.5], [8.64, 6.01, 1.91], [4.66, 2.77, 7.68], [0.75, 10.95, 6.66], [0.32, 6.25, 5.07]]}}, "density": {"method": "The volume that VASP's r²SCAN+rVV10 gave after the learned potential's quench.", "known_error": "It was 4% from the measured density (root mean square) in 45 oxide glasses and dense films.", "g_per_cm3": 3.6}, "thermal_conductivity": {"method": "Calculated by the harmonic theory of Allen and Feldman, in r²SCAN+rVV10 without spin, by our plane-wave PAW DFT code. That relaxed the cell's atoms again at its volume, to 0.003 eV/Å, and found its force constants by perturbation theory, at 500 eV and Γ. They were interpolated to 4×4×4 wavevectors, with the long-ranged forces of the Born charges. A mode's diffusivity sums its couplings to the others by the heat flux, and we gave that sum's delta function a Gaussian's standard deviation of 1.3 meV, which is four spacings of the lower half of the modes. The modes have Bose–Einstein statistics, and the structure is frozen at every temperature. Anharmonicity, the long free paths of sound waves, any electrons' heat and a film's interfaces are left out.", "known_error": "It usually reads low, and it failed its check on films. For about 55 bulk oxide glasses at room temperature, it gave a median 0.8 of the measured value, and 0.65 to 1.1 for eight in ten. About a quarter of those were measured as diffusivities, which we multiplied by our own heat capacities. For 19 oxide and nitride films the median was 0.8 too, but that range was 0.5 to 1.6, and it predicted the changes between one laboratory's films no better than assuming none. In–Zn and In–Ga–Zn oxides read 0.45 to 0.75, and no oxide of Hf or Zr could be checked. Other temperatures are nearly unchecked, and the cold values can be much lower still, as Si₃N₄'s was at 100 K.", "at_300_k_w_per_m_k": 0.775, "along_x_y_and_z_at_300_k_w_per_m_k": [0.838, 0.651, 0.835], "by_temperature_w_per_m_k": {"100 K": 0.383, "150 K": 0.536, "200 K": 0.643, "250 K": 0.719, "300 K": 0.775, "400 K": 0.847, "500 K": 0.889, "600 K": 0.915}}, "dielectric_response": {"method": "Perturbation theory in r²SCAN+rVV10 by our DFT code, on a shifted 2×2×2 mesh, with the ions' part from the harmonic modes at Γ. One soft mode can dominate that part in a cell.", "known_error": "These weren't themselves checked against measurements. In 356 oxide cells both constants were a median 2% above those of a method in VASP, whose static constant erred by about 25% against measured oxides. That one was 1.6 to 1.8 times too high for five of nine films with much La or Zr, and only 0.4 to 0.6 of the four highest measured constants, those of Nb₂O₅, SrTa₂O₆, LaLuO₃ and a bismuth borate.", "electronic_dielectric_constant": 3.21, "static_dielectric_constant": 10.7, "mean_born_charges_e": {"Al": 2.49, "Ba": 2.66, "N": -2.26, "O": -1.96, "Si": 2.93, "Sr": 2.47}}, "run_times": ["r²SCAN+rVV10 relaxation, perturbation theory with a field and Allen–Feldman sums in our DFT code (102 atoms): 522 s on 16 vCPUs (AMD EPYC)."]}